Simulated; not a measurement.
{"formula": "Sn3PS4F3", "space_group": "R3", "property": "phonon spectrum", "method": {"name": "harmonic phonons by finite displacements in r²SCAN", "program": "The DFT code for the forces and phonopy 4.13 for the interpolation, with our own scripts for the force constants and sums", "known_error": "In our tests of r²SCAN on insulators without moments, the highest optical frequency at Γ, without any longitudinal shift, was typically 1.3% from the measured one (91 crystals) and the entropy at 298 K 1.2% (62), with nine in ten within about 6 and 4%, but one soft polar mode was 30% too low."}, "notes": ["The force constants are from frozen waves at 4 distinct wavevectors, on a superlattice that is at least 11 Å across.", "The LO–TO splitting is from Born charges and ε∞ found by perturbation theory with r²SCAN.", "The optical frequencies at Γ are without the shift of the longitudinal modes.", "The sums over the modes are given whether or not the crystal survives to each temperature, and leave out anharmonicity and thermal expansion.", "An instability between the calculated wavevectors could be missed, as could a weak one to a uniform strain.", "The Debye temperature is that of a Debye spectrum with the same mean frequency, and can lie far from the usual one, which rests on the sound waves.", "Wavevectors q are in the reciprocal axes of the conventional cell. After ≡ comes the shortest equivalent one.", "The values leave out spin–orbit coupling.", "The remaining notes are on the crystal's structure and ground state.", "The gap in r²SCAN is typically 20 to 30% too narrow, by our tests."], "caution": "Some of these results are doubtful; see the notes after them.", "values": {"has_imaginary_modes": null, "highest_frequency_cm-1": 565, "optical_frequencies_at_gamma_cm-1": [56, 56, 61, 75, 75, 79, 111, 111, 120, 130, 130, 148, 154, 154, 174, 174, 183, 201, 218, 218, 288, 291, 291, 371, 420, 424, 424, 520, 539, 539], "highest_longitudinal_frequency_at_gamma_cm-1": 561, "frequencies_at_zone_boundary_cm-1": {"q = (0, 1/2, 1) ≡ (1/2, 1/2, 0)": [12, 30, 37, 45, 54, 56, 68, 78, 88, 108, 113, 118, 128, 142, 148, 154, 158, 182, 187, 191, 196, 215, 221, 290, 293, 295, 373, 418, 428, 459, 522, 541, 553], "q = (0, 0, 3/2) ≡ (0, 1, 1/2)": [31, 31, 38, 54, 54, 54, 85, 85, 86, 108, 111, 111, 138, 138, 140, 152, 152, 165, 184, 185, 185, 228, 228, 290, 294, 294, 394, 394, 418, 425, 544, 544, 565], "q = (1/2, 0, 1/2)": [33, 34, 45, 49, 60, 62, 83, 87, 92, 106, 109, 111, 128, 138, 144, 148, 151, 164, 186, 193, 203, 217, 222, 289, 294, 295, 393, 396, 420, 438, 544, 550, 558]}, "dispersion_cm-1": {"(ζ, 0, 0)": {"ζ = 0": [0, 0, 0, 56, 61, 61, 75, 79, 81, 111, 119, 120, 130, 143, 148, 154, 162, 174, 182, 183, 201, 218, 221, 288, 291, 298, 371, 420, 424, 465, 520, 539, 554], "ζ = 3/4*": [11, 31, 35, 44, 52, 57, 69, 79, 89, 108, 112, 117, 128, 142, 148, 151, 160, 183, 187, 190, 196, 217, 220, 290, 292, 295, 373, 417, 434, 454, 522, 543, 551], "ζ = 3/2": [12, 30, 37, 45, 54, 56, 68, 78, 88, 108, 113, 118, 128, 142, 148, 154, 158, 182, 187, 191, 196, 215, 221, 290, 293, 295, 373, 418, 428, 459, 522, 541, 553]}, "(ζ, ζ, 0)": {"ζ = 0": [0, 0, 0, 56, 61, 61, 75, 79, 81, 111, 119, 120, 130, 143, 148, 154, 162, 174, 182, 183, 201, 218, 221, 288, 291, 298, 371, 420, 424, 465, 520, 539, 554], "ζ = 1/3*": [7, 25, 30, 48, 55, 63, 67, 78, 87, 108, 115, 118, 129, 142, 148, 154, 159, 180, 185, 189, 198, 216, 220, 289, 292, 296, 372, 418, 427, 461, 522, 541, 553], "ζ = 1/2": [12, 30, 37, 45, 54, 56, 68, 78, 88, 108, 113, 118, 128, 142, 148, 154, 158, 182, 187, 191, 196, 215, 221, 290, 293, 295, 373, 418, 428, 459, 522, 541, 553]}, "(0, 0, ζ)": {"ζ = 0": [0, 0, 0, 56, 56, 61, 75, 75, 95, 111, 111, 122, 130, 130, 149, 154, 154, 174, 174, 187, 214, 218, 218, 291, 291, 296, 400, 420, 424, 424, 539, 539, 561], "ζ = 3/4*": [20, 23, 36, 51, 51, 64, 75, 86, 94, 105, 113, 116, 127, 139, 149, 151, 152, 167, 185, 195, 201, 218, 220, 289, 292, 297, 382, 408, 421, 448, 542, 549, 549], "ζ = 3/2": [31, 31, 38, 54, 54, 54, 85, 85, 86, 108, 111, 111, 138, 138, 140, 152, 152, 165, 184, 185, 185, 228, 228, 290, 294, 294, 394, 394, 418, 425, 544, 544, 565]}}, "density_of_states": {"bin_width_cm-1": 40, "percent_of_modes": [7, 13, 15, 15, 11, 8, 0, 9, 0, 4, 7, 2, 0, 9, 0]}, "mean_frequency_cm-1": 210, "mean_frequency_by_element_cm-1": {"Sn": 105, "P": 401, "S": 231, "F": 222}, "debye_temperature_of_the_mean_frequency_K": 402, "widest_gap_cm-1": 72, "branch_groups": [{"branches": 9, "range_cm-1": [0, 95], "kinetic_energy_percent": {"Sn": 53, "S": 30, "F": 13}}, {"branches": 14, "range_cm-1": [104, 229], "kinetic_energy_percent": {"F": 36, "S": 33, "Sn": 28}}, {"branches": 3, "range_cm-1": [288, 299], "kinetic_energy_percent": {"S": 85}}, {"branches": 4, "range_cm-1": [371, 465], "kinetic_energy_percent": {"F": 65, "S": 27}}, {"branches": 3, "range_cm-1": [520, 565], "kinetic_energy_percent": {"P": 60, "S": 35}}], "zero_point_energy_meV_per_atom": 39.0, "vibrational_free_energy_meV_per_atom": {"50 K": 38, "100 K": 33, "200 K": 12, "298 K": -19, "600 K": -154, "1000 K": -392}, "vibrational_entropy_J_per_K_mol_atoms": {"50 K": 6.1, "100 K": 13.8, "200 K": 25.7, "298 K": 34.2, "600 K": 50.5, "1000 K": 63.0}, "isochoric_heat_capacity_J_per_K_mol_atoms": {"50 K": 8.1, "100 K": 14.3, "200 K": 20.0, "298 K": 22.2, "600 K": 24.2, "1000 K": 24.7}, "isochoric_specific_heat_at_298_K_J_per_g_K": 0.427, "mean_on_site_force_constant_N_per_m": {"Sn": 121, "P": 360, "S": 140, "F": 77}, "rms_displacement_along_one_axis_at_298_K_Å": null, "rms_displacement_along_one_axis_at_0_K_Å": null, "rms_displacement_by_axis_at_298_K_Å": null}, "structure": {"cell": {"a": 12.909, "c": 5.929}, "sites": [["Sn", "9b", 0.092, 0.5293, 0], ["P", "3a", 0, 0, 0.91], ["S", "3a", 0, 0, 0.5659], ["S", "9b", -0.1134, 0.8299, 1.0243], ["F", "9b", 0.099, 0.3897, 0.163]], "relaxed_in": "r²SCAN", "starting_structure": "a calculated one from the Open Quantum Materials Database"}, "ground_state": {"method": "r²SCAN", "program": "dft", "energy_above_hull_meV_per_atom": 49, "magnetic_order": "none"}, "notes_on_the_results": {"notes": ["No mode is imaginary at the wavevectors that were calculated. Between them the interpolation dips to 8i cm⁻¹ in a few modes, which is probably its own error. Calculated directly at q = (1/5, 1/5, 0), where it gave 6i, the lowest mode is 9 cm⁻¹.", "The zone's boundary is listed only where a wave doubles the cell. The softest mode there has 58% of its kinetic energy on Sn, 22% on S and 17% on F, and moves the atoms mostly perpendicular to c. F moves furthest.", "The displacements are unsettled and may be far off, and the sums at 50 to 200 K are less sure than the rest, since they rest on the longest waves, which the interpolation makes too soft.", "A mode at Γ or on the zone's boundary is too soft, beside the calculation's noise, to be sure of its frequency or that it's real.", "The dispersion's lines are in the reciprocal axes of the conventional cell, and run from Γ up to the wave that doubles the primitive cell. A point with * is interpolated, which is least sure for the lowest branches, and can make a real mode imaginary. At ζ = 0 the longitudinal modes have their shift for that direction. Here the interpolation may well make the lowest modes too soft.", "The remaining notes are on the crystal's structure and ground state.", "The crystal's relaxation moved far from the starting structure."]}, "run_times": {"this_property": ["r²SCAN single point, 24 runs (11 atoms): from 23 s (72 k-points) to 84 s (100 k-points) on 4 vCPUs, summing to 14 min.", "r²SCAN single point, 110 runs: from 6 s (22 atoms, 36 k-points) to 1.8 min (55 atoms, 20 k-points) on 16 vCPUs, summing to 46 min.", "r²SCAN DFPT permittivity and Born charges with their ground state (11 atoms, 80 k-points, further k-points of its own for the field's response): 12 s on 16 vCPUs (AMD EPYC).", "phonopy, phonon spectrum and thermal properties from given force constants (11 atoms): 4 s on 4 vCPUs (AMD EPYC).", "phonopy, phonon density of states from given force constants (11 atoms): 2 s on 4 vCPUs (AMD EPYC).", "phonopy, phonon dispersion from given force constants (11 atoms): 2 s on 4 vCPUs (AMD EPYC).", "Together these used 13 vCPU-hours."]}}